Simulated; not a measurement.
{"formula": "Ba2ZnSb2", "space_group": "Ibam", "property": "spin–orbit splittings at the band edges", "method": {"name": "r²SCAN with spin–orbit coupling", "program": "dft", "known_error": "In our tests on 11 semiconductors with no atom heavier than tellurium, r²SCAN's split-off energies were typically 5% under the measured ones (in Carrier and Wei, arXiv:cond-mat/0403409), while its gaps are usually too narrow, and its spin splittings have had only one test against measurement (Sakano et al., arXiv:1205.3005)."}, "notes": ["The bands, and so the gap, were made self-consistent with spin–orbit coupling, with no atom moved.", "The crystal has an inversion, which with time reversal keeps every level twofold, so no band's spins are split.", "Coordinates of k are in the reciprocal axes of the conventional cell.", "The remaining notes are on the crystal's structure and ground state.", "Without spin–orbit coupling, a narrow gap in r²SCAN+rVV10 of a compound of Sb, Te, Hg or Tl can be too wide as well as too narrow.", "With spin–orbit coupling a gap in r²SCAN+rVV10 is usually too narrow, so it needn't be nearer the real one than the gap without."], "structure": {"cell": {"a": 7.197, "b": 14.161, "c": 6.967}, "sites": [["Ba", "8j", 0.2038, 0.3632, 0], ["Zn", "4a", 0, 0, 0.25], ["Sb", "8j", 0.2054, 0.1104, 0]], "relaxed_in": "r²SCAN+rVV10", "starting_structure": "a measured one from the Crystallography Open Database"}, "values": {"r²SCAN_gap_without_the_coupling_eV": 0.59, "r²SCAN_gap_with_the_coupling_eV": 0.4, "valence_top_at": "Γ", "conduction_bottom_at": "zone-boundary point k = (0, 1, 0)", "valence_split_off_energy_eV": 0.63, "valence_spin_splitting_meV": 0, "valence_spin_splitting_coefficient_α_eV_Å": 0, "conduction_spin_splitting_meV": 0, "conduction_spin_splitting_coefficient_α_eV_Å": 0}, "ground_state": {"method": "r²SCAN+rVV10", "program": "dft", "energy_above_hull_meV_per_atom": 0, "magnetic_order": "none"}, "notes_on_the_results": {"notes": ["Without the coupling, the valence edge at Γ has three levels within 44 meV. With it, the second pair of levels there lies 24 meV lower than the first, and the third 642 meV lower. That fits one threefold level which the crystal field has split, with a split-off energy of 629 meV, though the levels' orbitals weren't examined.", "Without the coupling, the conduction edge isn't a threefold level that lies clear of the other bands, so it gets no split-off energy."]}, "run_times": {"this_property": ["r²SCAN single point, 2 runs (10 atoms): 10 s (32 k-points) and 16 s (128 k-points) on 4 vCPUs (AMD EPYC).", "r²SCAN single point with band energies (10 atoms, 72 k-points, bands at 80 k-points): 10 s on 16 vCPUs (AMD EPYC).", "r²SCAN single point with band energies (10 atoms, 72 k-points, bands at 22 k-points): 18 s on 4 vCPUs (AMD EPYC).", "r²SCAN+SOC single point with band energies (10 atoms, 48 k-points, with a search for the band edges): 3.1 min on 16 vCPUs (AMD EPYC).", "Together these used 56 vCPU-minutes."]}}